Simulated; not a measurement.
{"material": "Co(0001) on SrO(001) (rock salt structure)", "family": "metal films on oxides and halides", "design": {"metal": "Co(0001)", "substrate": "SrO(001)"}, "interface": "Co(0001) on SrO(001) (rock salt structure)", "metal_structure": "hcp", "model": "A clean film on a clean face, at 0 K. It is strained to a common cell with at least six of its atoms to a layer, and never to a smaller one or a multiple of that, even where the two lattices match, so it usually meets the face at many different sites. The work of adhesion is the work to part them, or twice the metal's surface energy if that is less. The contact angle follows from it by the Young–Dupré equation.", "method": "r²SCAN+rVV10 with PAW at 450 eV, in the DFT code. The learned potential PET-MAD searched for the face's reconstruction and the film's placing, and DFT relaxed the lowest that it found, with the ceramic's lower half held and the film's outer layers rigid. There is no dipole correction. Each material's crystal and surface energy, and an insulator's band edges, were calculated once beforehand, and aren't among this design's timed runs.", "check_against_measurements": {"summary": "The work of adhesion was compared with published wetting, mostly read at second hand (Harding 1970, Ogino 1973, Li 1992, Gladkikh 2015, and others). Nearly all is of liquid drops, whose works were divided by 0.78, the median ratio of the liquids' measured tensions to the calculated surface energies. On 46 pairs, changes were 0.73 J/m² off, against 0.84 for predicting none, but changes of substrate alone were no better than predicting none, and Fe, Co and Ni on silica came out about 1 J/m² too low. So the least change is supported only for a change of metal. A single contact angle, fitted to all pairs, does better, at 0.60. Pairs that reacted in the laboratory were left out, though some are allowed here, such as Ti on MgO. The angle was not scored, and the height and the barrier are unchecked. Three pairs that were found later, on Y₂O₃ and BaTiO₃, were missed by 0.4 to 0.6 J/m², and leave those figures nearly as they are. Only 16 of the listed crystals were compared, so the rest are unchecked, as are films of Sb, Bi and compounds.", "properties": {"work of adhesion": {"bar": "missed, with an error in a change of 0.73 J/m² where at most 0.45 was allowed, and 73% of signs right where 80% were needed", "least_change_taken_as_resolved": "0.8 J/m²"}}, "failed": {"a work of adhesion's change between two substrates": "an error in a change of 0.68 J/m², against a bar of 0.45 and 0.60 for predicting no change"}}, "warnings": ["The pair was screened for reactions by a potential with no spin, which can miss this metal's."], "caution": "Some of these results are doubtful; see the notes after them.", "work_of_adhesion_J_per_m2": 1.0, "work_to_part_J_per_m2": 1.0, "work_to_part_before_sides_relax_J_per_m2": 1.67, "work_to_part_by_PET_MAD_J_per_m2": 0.91, "given_back_as_sides_relax_J_per_m2": {"film": 0.4, "ceramic": 0.27}, "contact_angle_degrees": 127, "metal_surface_energy_J_per_m2": 2.55, "ceramic_surface_energy_mean_of_both_faces_J_per_m2": 0.76, "first_layer_above_highest_ceramic_atom_angstrom": 2.53, "first_layer_to_nearest_ceramic_atom": {"Co–O": {"least_angstrom": 1.85, "mean_angstrom": 3.32, "film_atoms": 15, "film_atoms_near_the_least": 2, "near_means_within_angstrom": 0.35}, "Co–Sr": {"least_angstrom": 3.1, "mean_angstrom": 3.34, "film_atoms": 15, "film_atoms_near_the_least": 10, "near_means_within_angstrom": 0.35}}, "in_the_top_angstrom_of_a_cell_of_the_bare_face": "1 Sr and 1 O", "area_angstrom2": 79.3, "film_principal_strains": [0.0218, -0.0168], "angle_as_laid_between_film_shortest_in_plane_bond_and_face_shortest_repeat_degrees": 0.0, "k_mesh": [4, 3, 1], "electron_barrier_with_HSE06_edges_eV": 2.29, "ceramic_HSE06_gap_on_its_mesh_eV": 4.79, "barrier_range_over_the_middle_atoms_eV": 0.58, "barrier_definition": "The bulk's HSE06 conduction edge, lined up on the electrostatic potential at the slab's middle atoms, less the slab's r²SCAN+rVV10 Fermi level. The range is the span of those atoms' line-ups. That span is between single sites of a thin, relaxed slab, and isn't the mean's error. In 173 test designs the innermost atoms alone moved the mean by at most about 0.25 eV.", "bulk_HSE06_and_r2SCAN_edges_seconds_on_16_CPUs": 6, "structure_relaxed_by_PET_MAD": {"cell_angstrom": [[-7.269, 0.0, 0.0], [-3.635, -10.904, 0.0], [0.0, 0.0, 27.473]], "elements": ["O", "O", "O", "O", "O", "O", "Sr", "Sr", "Sr", "Sr", "Sr", "Sr", "O", "O", "O", "O", "O", "O", "Sr", "Sr", "Sr", "Sr", "Sr", "Sr", "O", "O", "O", "O", "O", "O", "Sr", "Sr", "Sr", "Sr", "Sr", "Sr", "O", "O", "O", "O", "O", "O", "Sr", "Sr", "Sr", "Sr", "Sr", "Sr", "Co", "Co", "Co", "Co", "Co", "Co", "Co", "Co", "Co", "Co", "Co", "Co", "Co", "Co", "Co", "Co", "Co", "Co", "Co", "Co", "Co", "Co", "Co", "Co", "Co", "Co", "Co", "Co", "Co", "Co", "Co", "Co", "Co", "Co", "Co", "Co", "Co", "Co", "Co", "Co", "Co", "Co", "Co", "Co", "Co", "Co", "Co", "Co", "Co", "Co", "Co", "Co", "Co", "Co", "Co", "Co", "Co", "Co", "Co", "Co"], "positions_angstrom": [[-5.452, -5.453, 5.555], [-5.452, -1.818, 5.555], [-9.087, -5.453, 5.555], [-1.817, -1.818, 5.555], [-5.452, -9.088, 5.555], [-9.087, -9.088, 5.555], [-7.27, -7.27, 5.5], [-7.27, -3.635, 5.5], [-3.635, -7.27, 5.5], [-3.635, -3.635, 5.5], [-3.635, -0.001, 5.5], [-7.27, -0.001, 5.5], [-7.27, -7.269, 8.036], [-7.27, -3.635, 8.036], [-3.635, -7.269, 8.036], [-3.635, -3.635, 8.036], [-3.635, 0.0, 8.036], [-0.0, 0.0, 8.036], [-5.452, -5.452, 8.036], [-5.452, -1.817, 8.036], [-1.817, -5.452, 8.036], [-1.817, -1.817, 8.036], [-5.452, -9.087, 8.036], [-9.087, -9.087, 8.036], [-5.514, -5.455, 10.71], [-5.472, -1.858, 10.635], [-1.744, -5.456, 10.709], [-1.787, -1.858, 10.634], [-5.473, -9.053, 10.631], [-9.055, -9.052, 10.631], [-7.265, -7.282, 10.616], [-7.265, -3.628, 10.624], [-3.632, -7.273, 10.647], [-3.632, -3.638, 10.653], [-3.632, -0.002, 10.613], [0.002, -0.008, 10.613], [-7.253, -7.354, 13.67], [-7.25, -3.58, 13.651], [-3.62, -7.269, 13.052], [-3.62, -3.652, 13.062], [-3.624, 0.003, 13.01], [-7.26, -0.01, 13.01], [-5.36, -5.462, 13.349], [-5.4, -1.755, 13.277], [-9.155, -5.462, 13.343], [-1.855, -1.761, 13.276], [-5.4, -9.159, 13.268], [-9.127, -9.153, 13.265], [-13.294, -5.488, 16.214], [-8.441, -5.487, 16.208], [-7.245, -7.542, 15.553], [-10.869, -5.518, 16.201], [-9.653, -7.67, 16.144], [-8.436, -9.897, 16.176], [-12.08, -7.674, 16.145], [-10.866, -9.886, 16.14], [-9.66, -12.03, 16.192], [-13.289, -9.9, 16.182], [-12.064, -12.039, 16.188], [-10.878, -14.311, 15.542], [-14.5, -12.061, 16.153], [-13.29, -14.252, 16.14], [-15.71, -14.254, 16.137], [-7.233, -4.72, 18.036], [-9.656, -4.751, 18.055], [-8.417, -6.969, 18.0], [-12.077, -4.75, 18.055], [-10.866, -6.932, 18.047], [-9.651, -9.123, 18.015], [-13.311, -6.97, 18.007], [-12.078, -9.121, 18.018], [-10.867, -11.297, 18.056], [-14.499, -9.066, 18.002], [-13.295, -11.309, 18.049], [-12.056, -13.517, 17.989], [-8.434, -11.305, 18.05], [-14.502, -13.456, 18.02], [-9.677, -13.519, 17.986], [-13.287, -5.502, 19.969], [-8.441, -5.502, 19.969], [-7.229, -7.682, 19.969], [-10.864, -5.502, 19.969], [-9.652, -7.682, 19.969], [-8.441, -9.863, 19.969], [-12.076, -7.682, 19.969], [-10.864, -9.863, 19.969], [-9.652, -12.044, 19.969], [-13.287, -9.863, 19.969], [-12.076, -12.044, 19.969], [-10.864, -14.225, 19.969], [-14.499, -12.044, 19.969], [-13.287, -14.225, 19.969], [-15.71, -14.225, 19.969], [-7.229, -4.774, 21.973], [-9.652, -4.774, 21.973], [-8.441, -6.955, 21.973], [-12.076, -4.774, 21.973], [-10.864, -6.955, 21.973], [-9.652, -9.136, 21.973], [-13.287, -6.955, 21.973], [-12.076, -9.136, 21.973], [-10.864, -11.317, 21.973], [-14.499, -9.136, 21.973], [-13.287, -11.317, 21.973], [-12.076, -13.498, 21.973], [-8.441, -11.317, 21.973], [-14.499, -13.498, 21.973], [-9.652, -13.498, 21.973]]}, "structure_relaxed_by_DFT": {"cell_angstrom": [[-7.269, 0.0, 0.0], [-3.635, -10.904, 0.0], [0.0, 0.0, 27.473]], "elements": ["O", "O", "O", "O", "O", "O", "Sr", "Sr", "Sr", "Sr", "Sr", "Sr", "O", "O", "O", "O", "O", "O", "Sr", "Sr", "Sr", "Sr", "Sr", "Sr", "O", "O", "O", "O", "O", "O", "Sr", "Sr", "Sr", "Sr", "Sr", "Sr", "O", "O", "O", "O", "O", "O", "Sr", "Sr", "Sr", "Sr", "Sr", "Sr", "Co", "Co", "Co", "Co", "Co", "Co", "Co", "Co", "Co", "Co", "Co", "Co", "Co", "Co", "Co", "Co", "Co", "Co", "Co", "Co", "Co", "Co", "Co", "Co", "Co", "Co", "Co", "Co", "Co", "Co", "Co", "Co", "Co", "Co", "Co", "Co", "Co", "Co", "Co", "Co", "Co", "Co", "Co", "Co", "Co", "Co", "Co", "Co", "Co", "Co", "Co", "Co", "Co", "Co", "Co", "Co", "Co", "Co", "Co", "Co"], "positions_angstrom": [[-5.452, -5.453, 5.555], [-5.452, -1.818, 5.555], [-9.087, -5.453, 5.555], [-1.817, -1.818, 5.555], [-5.452, -9.088, 5.555], [-9.087, -9.088, 5.555], [-7.27, -7.27, 5.5], [-7.27, -3.635, 5.5], [-3.635, -7.27, 5.5], [-3.635, -3.635, 5.5], [-3.635, -0.001, 5.5], [-7.27, -0.001, 5.5], [-7.27, -7.269, 8.036], [-7.27, -3.635, 8.036], [-3.635, -7.269, 8.036], [-3.635, -3.635, 8.036], [-3.635, 0.0, 8.036], [0.0, 0.0, 8.036], [-5.452, -5.452, 8.036], [-5.452, -1.817, 8.036], [-1.817, -5.452, 8.036], [-1.817, -1.817, 8.036], [-5.452, -9.087, 8.036], [-9.087, -9.087, 8.036], [-5.509, -5.459, 10.717], [-5.467, -1.856, 10.641], [-1.748, -5.459, 10.717], [-1.791, -1.855, 10.641], [-5.468, -9.059, 10.64], [-9.06, -9.059, 10.64], [-7.264, -7.284, 10.6], [-7.264, -3.631, 10.608], [-3.629, -7.276, 10.613], [-3.629, -3.638, 10.614], [-3.63, 0.0, 10.58], [0.005, -0.013, 10.579], [-7.247, -7.362, 13.624], [-7.257, -3.584, 13.608], [-3.622, -7.266, 13.029], [-3.623, -3.657, 13.027], [-3.625, 0.006, 12.984], [-7.259, -0.02, 12.979], [-5.337, -5.464, 13.286], [-5.381, -1.745, 13.215], [-9.18, -5.463, 13.288], [-1.87, -1.747, 13.217], [-5.378, -9.177, 13.209], [-9.142, -9.174, 13.21], [-13.318, -5.482, 16.302], [-8.433, -5.491, 16.304], [-7.243, -7.521, 15.468], [-10.876, -5.508, 16.31], [-9.646, -7.684, 16.252], [-8.432, -9.86, 16.255], [-12.108, -7.68, 16.245], [-10.877, -9.905, 16.253], [-9.687, -12.102, 16.274], [-13.323, -9.857, 16.259], [-12.07, -12.097, 16.273], [-10.882, -14.322, 15.448], [-14.512, -12.028, 16.242], [-13.283, -14.247, 16.234], [-15.739, -14.243, 16.23], [-7.243, -4.686, 18.175], [-9.669, -4.738, 18.207], [-8.436, -6.936, 18.153], [-12.085, -4.738, 18.207], [-10.88, -6.926, 18.192], [-9.672, -9.098, 18.181], [-13.327, -6.936, 18.138], [-12.084, -9.096, 18.179], [-10.877, -11.275, 18.197], [-14.514, -9.054, 18.126], [-13.296, -11.275, 18.181], [-12.068, -13.485, 18.137], [-8.458, -11.276, 18.18], [-14.511, -13.453, 18.163], [-9.684, -13.487, 18.138], [-13.303, -5.532, 20.214], [-8.457, -5.532, 20.214], [-7.245, -7.713, 20.214], [-10.88, -5.532, 20.214], [-9.668, -7.713, 20.214], [-8.457, -9.894, 20.214], [-12.091, -7.713, 20.214], [-10.88, -9.894, 20.214], [-9.668, -12.075, 20.214], [-13.303, -9.894, 20.214], [-12.091, -12.075, 20.214], [-10.88, -14.256, 20.214], [-14.514, -12.075, 20.214], [-13.303, -14.256, 20.214], [-15.726, -14.256, 20.214], [-7.245, -4.805, 22.218], [-9.668, -4.805, 22.218], [-8.457, -6.986, 22.218], [-12.091, -4.805, 22.218], [-10.88, -6.986, 22.218], [-9.668, -9.167, 22.218], [-13.303, -6.986, 22.218], [-12.091, -9.167, 22.218], [-10.88, -11.348, 22.218], [-14.514, -9.167, 22.218], [-13.303, -11.348, 22.218], [-12.091, -13.529, 22.218], [-8.457, -11.348, 22.218], [-14.514, -13.529, 22.218], [-9.668, -13.529, 22.218]]}, "notes_on_the_results": {"warnings": ["The ceramic's top, from which the height is taken, is at its highest O, and 0.46 Å above the bare face's. Of the atoms in its outer 1 Å, 2 of 6 O have risen by 0.51 to 0.52 Å, 2 of 6 Sr have risen by 0.13 Å and 2 of 6 O have sunk by 0.12 Å. The rest have kept their heights within 0.1 Å."]}, "run_times": ["search of a film's placings with PET-MAD (108 atoms): 95 s on 16 vCPUs (AMD EPYC).", "r²SCAN+rVV10 relaxation of a slab (108 atoms): 759 s on 60 vCPUs (AMD EPYC).", "r²SCAN+rVV10 relaxation of a slab, 4 runs (48 to 60 atoms): 84 to 4,458 s each on 16 vCPUs (AMD EPYC, Intel Xeon).", "r²SCAN+rVV10 levels of a slab (108 atoms): 122 s on 60 vCPUs (AMD EPYC)."]}